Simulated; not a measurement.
{"formula": "Hf3NbO", "space_group": "Pm-3m", "property": "orbital make-up of the electronic states", "method": {"name": "r²SCAN, with Löwdin's projections of the states", "program": "our DFT code", "known_error": "In our tests on 61 crystals, our DFT code and VASP agreed within 0.05 eV on a centre and 1 point on a share nine times in ten, but another choice of orbitals often changes a share by 10 to 60% of itself, and typically moves a centre by 0.1 eV, or by 0.3 for an early metal's d and 0.7 for a metal's p."}, "notes": ["Our DFT code projects the states on free atoms' orbitals, made orthogonal by Löwdin's method, and our own script averages over energy, so counts and shares are approximate.", "A shell's centre is the mean energy of the middle 80% of its filled states, over all its element's atoms, and its marks are the means around their 10% and 90% points. Its count includes its share of the bonds, so a formally empty shell has one too.", "What a shell has below the lowest energy that is counted, as in the 2s bands of N, O and F, is left out, so its count can be short.", "Energies are from the Fermi level, and states are counted down to −12 eV. A shell may have gaps between its marks, so its centre is a mean and needn't be a level. Weight in a distant band can pull a mark far out, and the centre too.", "Densities of states are of both spins, and are converged to about 5%, except beside narrow peaks and in dips. Those at the Fermi level are averaged over about 0.1 eV, so beside a steep edge they take in its tail.", "The rest of the states lies in shells that aren't named, such as most elements' outer s, or in no orbital, as between the atoms. Most metals' empty p shells aren't projected on, so their neighbours' counts and shares take in part of that weight.", "These states are calculated without spin–orbit coupling, which would split Hf 5d."], "structure": {"cell": {"a": 4.442}, "sites": [["Hf", "3c", 0, 0.5, 0.5], ["Nb", "1a", 0, 0, 0], ["O", "1b", 0.5, 0.5, 0.5]], "relaxed_in": "r²SCAN", "starting_structure": "a calculated one from the Alexandria database"}, "values": {"filled_shells": {"Hf 5d": {"electrons_per_atom": 2.8, "centre_eV": -2.15, "lower_mark_eV": -6.4, "upper_mark_eV": -0.6}, "Nb 4d": {"electrons_per_atom": 4.3, "centre_eV": -1.62, "lower_mark_eV": -3.0, "upper_mark_eV": -0.5}, "O 2p": {"electrons_per_atom": 4.7, "centre_eV": -7.92, "lower_mark_eV": -8.9, "upper_mark_eV": -6.2}}, "states_at_the_fermi_level_per_eV_per_atom": 0.48, "mean_states_per_eV_per_atom_in_ranges_from_the_fermi_level": {"−1.5 to 0 eV": 0.76, "−0.3 to 0 eV": 0.51, "0 to 0.3 eV": 0.49, "0 to 1.5 eV": 0.87}, "shares_at_the_fermi_level_percent": {"Hf 5d": 52, "Nb 4d": 30, "O 2p": 1, "the rest": 17}, "states_at_the_fermi_level_per_eV_per_atom_of_its_element": {"Hf 5d": 0.41, "Nb 4d": 0.73, "O 2p": 0.024}}, "ground_state": {"method": "r²SCAN", "program": "our DFT code", "energy_above_hull_meV_per_atom": 87, "magnetic_order": "none"}, "notes_on_the_results": {"notes": ["Within 1.5 eV of the Fermi level the density of states, per eV and atom and averaged over about 0.1 eV, is highest (1.35) at +0.90 eV. Within 1.5 eV of the Fermi level it is lowest (0.48) at the Fermi level."]}, "run_times": {"this_property": ["Our DFT code, r²SCAN single point with density of states (5 atoms, 8×8×8 k-mesh, 15×15×15 k-mesh for the density of states): 16 s on 4 vCPUs (AMD EPYC)."]}}